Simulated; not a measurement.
{"formula": "CoRh2", "space_group": "P4/nmm", "property": "plasma frequency and Fermi velocity", "method": {"name": "r²SCAN", "program": "The DFT code and BoltzTraP2 26.3.1", "known_error": "In our tests on 28 metals, its plasma frequencies missed the measured ones by 13% in the median and were mostly too high, most of all in the magnets Fe and FeSn, at 1.7 and 2.6 times the measured."}, "notes": ["BoltzTraP2 interpolated the bands from 598 irreducible k-points. The sums over the Fermi surface are at 300 K, without spin–orbit coupling. The plasma frequency is Drude's, unscreened. All electrons are taken to have one mean free path λ, which isn't calculated. Correlations that make electrons heavier are left out.", "These are the figures of the magnetic order that is given, and can change much with that order.", "The remaining notes are on the crystal's structure and ground state.", "r²SCAN puts the magnetic metals Cr, Fe and Co too low in energy beside many of their compounds, so one that has been made can seem unstable, most of all where that element is among its competing phases.", "r²SCAN can give a metal moments that are too large, or that the real one lacks, and can choose the wrong order."], "caution": "The crystal's structure or ground state is in some doubt; see the notes after the results.", "values": {"plasma_frequency_eV": 6.47, "rms_fermi_velocity_1e5_m_per_s": 4.32, "resistivity_times_mean_free_path_1e-16_ohm_m2": 5.74, "lowest_plasma_frequency_eV": 4.89, "highest_plasma_frequency_eV": 7.13, "resistivity_times_mean_free_path_along_best_axis_1e-16_ohm_m2": 4.7, "resistivity_times_mean_free_path_along_worst_axis_1e-16_ohm_m2": 10.4, "spin_polarisation_of_current_percent": 3}, "structure": {"origin_choice": 2, "cell": {"a": 2.692, "c": 10.671}, "sites": [["Co", "2c", 0.25, 0.25, 0.0686], ["Rh", "2c", 0.25, 0.25, 0.4123], ["Rh", "2c", 0.25, 0.25, 0.7678]], "relaxed_in": "r²SCAN", "starting_structure": "a calculated one from the Alexandria database"}, "ground_state": {"method": "r²SCAN", "program": "dft", "energy_above_hull_meV_per_atom": 43, "magnetic_order": "ferromagnetic", "kind_of_order_is_decided_in_this_method": false}, "notes_on_the_results": {"notes": ["The plasma frequency is 7.13 eV in the ab plane and 4.89 along c, with a root mean square of 6.47.", "The resistivity times λ is 4.70 × 10⁻¹⁶ Ω m² in the ab plane and 10.4 along c, with a harmonic mean of 5.74.", "The mean plasma frequency is 4.64 eV for the majority spin and 4.51 eV for the minority spin, which add in squares. In these sums the two spins have 0.42 and 0.69 states per eV and atom, with root-mean-square velocities of 5.03 and 3.83 × 10⁵ m/s. With one relaxation time, the current's spin polarisation is 3%, in favour of the majority spin.", "The remaining notes are on the crystal's structure and ground state.", "The magnetic order is undecided, since the lowest states are too close to rank with confidence."]}, "run_times": {"this_property": ["r²SCAN single point with band energies (6 atoms, 1,296 k-points, bands at 98 k-points, spin-polarised): 51 s on 4 vCPUs (Intel Xeon).", "r²SCAN single point with band energies, 5 runs (6 atoms, 1,296 k-points, spin-polarised): from 14 s (bands at 299 k-points) to 36 s (bands at 320 k-points) on 16 vCPUs (Intel Xeon), summing to 1.8 min.", "BoltzTraP2, band interpolation and Boltzmann transport, 3 runs (6 atoms, 27 bands): from 19 s (98 irreducible k-points) to 28 s (255 irreducible k-points) on 4 vCPUs (AMD EPYC), summing to 72 s.", "Together these used 36 vCPU-minutes."]}}